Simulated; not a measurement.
{"formula": "Zn2SiO4", "space_group": "I-42d", "property": "Seebeck coefficient against doping and temperature", "of": {"carriers": "electrons"}, "method": {"name": "Boltzmann equation at a constant relaxation time, on r²SCAN's bands with spin–orbit coupling", "program": "The DFT code and BoltzTraP2 26.3.1"}, "notes": ["BoltzTraP2 interpolated the bands from 173 k-points that symmetry leaves distinct, and misses further points near the edges by about 1 meV.", "Each mass is that of one parabolic band with as many electrons and the same conductivity or Seebeck coefficient.", "The values without an axis are for grains of all orientations side by side.", "While one sign of carrier conducts, the coefficient depends on how the relaxation time changes with energy, and not on its length. The second set of values has scattering in proportion to the density of states, which in doped crystals missed measurements by more, nearly always falling short, and sometimes had the wrong sign.", "The highest power factor is sought among the dopings of 10¹⁷ to 10²¹ per cm³ that give the coefficient the carriers' own sign, and leave the Fermi level within 0.5 eV of the gap.", "Doping only moves the Fermi level in the static crystal's bands, which is crude at 10²¹ per cm³. Phonon drag and polarons are left out, and whether the crystal can be so doped or so heated isn't calculated.", "The remaining notes are on the crystal's structure and ground state.", "The measured crystal that matches it was made under high pressure, and may be only metastable at normal pressure.", "A real form can lie above another if it is made at high pressure or temperature. DFT can also misrank two forms, as r²SCAN puts rutile above anatase, and hcp Co above bcc.", "The gap in r²SCAN is typically 20 to 30% too narrow, by our tests."], "caution": "Some of these results are doubtful; see the notes after them.", "values": {"net_doping_per_cm3": [1e+18, 1e+19, 1e+20, 1e+21], "seebeck_coefficient_microvolt_per_K": {"300 K": [-361, -175, -50, null], "600 K": [-451, -257, -96, null], "900 K": [-505, -309, -133, null]}, "seebeck_coefficient_with_scattering_by_density_of_states_microvolt_per_K": {"300 K": [-312, -135, -30, null], "600 K": [-402, -211, -63, null], "900 K": [-454, -260, -92, null]}, "seebeck_coefficient_by_axis_microvolt_per_K": {"a": {"300 K": [-361, -175, -50, null], "600 K": [-451, -257, -96, null], "900 K": [-505, -309, -133, null]}, "c": {"300 K": [-361, -175, -50, null], "600 K": [-451, -257, -96, null], "900 K": [-505, -309, -133, null]}}, "conductivity_over_relaxation_time_1e18_per_ohm_m_s": {"300 K": [0.078, 0.77, 7.2, null], "600 K": [0.075, 0.75, 7.1, null], "900 K": [0.073, 0.73, 7.0, null]}, "conductivity_over_relaxation_time_by_axis_1e18_per_ohm_m_s": {"a": {"300 K": [0.079, 0.79, 7.4, null], "600 K": [0.077, 0.76, 7.3, null], "900 K": [0.075, 0.74, 7.1, null]}, "c": {"300 K": [0.074, 0.74, 6.9, null], "600 K": [0.072, 0.72, 6.8, null], "900 K": [0.07, 0.7, 6.7, null]}}, "fermi_level_above_the_conduction_band_bottom_eV": {"300 K": [-0.04, 0.03, 0.21, null], "600 K": [-0.14, -0.01, 0.2, null], "900 K": [-0.26, -0.07, 0.18, null]}, "conductivity_mass_in_electron_masses": {"300 K": [0.36, 0.37, 0.39, null], "600 K": [0.37, 0.38, 0.4, null], "900 K": [0.39, 0.39, 0.4, null]}, "seebeck_mass_in_electron_masses": {"300 K": [0.36, 0.36, 0.37, null], "600 K": [0.36, 0.36, 0.37, null], "900 K": [0.36, 0.37, 0.37, null]}, "highest_power_factor_over_relaxation_time_1e10_W_per_m_K2_s": {"300 K": 2.5, "600 K": 6.9, "900 K": 12}, "doping_at_that_power_factor_per_cm3": {"300 K": 2e+19, "600 K": 5e+19, "900 K": 1e+20}, "seebeck_coefficient_at_that_power_factor_microvolt_per_K": {"300 K": -130, "600 K": -132, "900 K": -133}, "gap_of_these_bands_eV": 3.4}, "structure": {"cell": {"a": 7.013, "c": 6.441}, "sites": [["Zn", "8d", 0.3438, 0.25, 0.125], ["Si", "4a", 0, 0, 0], ["O", "16e", 0.0151, 0.693, 0.3921]], "relaxed_in": "r²SCAN", "starting_structure": "a measured one from the Crystallography Open Database"}, "ground_state": {"method": "r²SCAN", "program": "dft", "energy_above_hull_meV_per_atom": 16, "magnetic_order": "none"}, "notes_on_the_results": {"notes": ["The bands have a gap of 3.40 eV, against a gap of 3.40 eV without spin–orbit coupling.", "Within 0.3 eV of their bottom, the conduction bands have minima at Γ (one valley).", "A null Seebeck coefficient at one doping is where the Fermi level would lie over 0.5 eV beyond the gap, which wasn't calculated.", "The remaining notes are on the crystal's structure and ground state.", "The crystal lies 16 meV per atom above another structure of this formula, a measured one (COD 9007627) in space group R-3."], "on_the_method": {"known_error": "In our only tests with gaps over 1 eV in r²SCAN, on three oxides and TiCoSb, whose gaps reach 2.2 eV, it fell short of all 14 measured coefficients, typically by a third."}}, "run_times": {"this_property": ["r²SCAN+SOC single point with band energies, 3 runs (14 atoms, 4×4×4 k-mesh): from 11 s (bands at 36 k-points) to 33 s (bands at 158 k-points) on 16 vCPUs (AMD EPYC), summing to 56 s.", "BoltzTraP2, band interpolation and Boltzmann transport (14 atoms, 20 bands, 173 irreducible k-points): 9 s on 4 vCPUs (AMD EPYC).", "BoltzTraP2, band interpolation and search for valleys (14 atoms, 20 bands, 173 irreducible k-points): 3 s on 4 vCPUs (AMD EPYC).", "Together these used 16 vCPU-minutes."]}}